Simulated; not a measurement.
{"formula": "Ba(N3)2", "space_group": "P2_1/m", "property": "elastic stiffness", "method": {"name": "r²SCAN, from the stresses under strains of about 1% with the atoms relaxed, at 0 K", "program": "dft", "known_error": "In our tests of r²SCAN on semiconductors and insulators without moments, the bulk modulus was typically 6% from the measured one (167 crystals), and the shear modulus 4%, mostly too high (57)."}, "notes": ["The constants are the independent ones, in Voigt's notation, with x along a and y in the plane of a and b.", "The first three moduli are a polycrystal's, as Hill's means of Reuss's and Voigt's bounds, and they give the sound speeds and the Debye temperature. The hydrostatic bulk modulus is a single crystal's, in the limit of zero pressure. The minimum conductivity is Cahill's estimate of what vibrations alone would carry in the same solid fully disordered, at high temperature, and isn't the crystal's.", "An elastically stable crystal can still have unstable vibrations.", "The remaining notes are on the crystal's structure and ground state.", "r²SCAN makes azides too stable beside N₂. So an azide can seem stable though the real one would release energy by giving off N₂.", "The gap in r²SCAN is typically 20 to 30% too narrow, by our tests."], "structure": {"cell": {"a": 5.451, "b": 4.389, "c": 9.632, "beta": 99.26}, "sites": [["Ba", "2e", 0.1723, 0.25, 0.2174], ["N", "2e", 0.1384, 0.25, 0.9033], ["N", "2e", 0.3506, 0.25, 0.8923], ["N", "2e", 0.5613, 0.25, 0.8838], ["N", "2e", 0.709, 0.25, 0.3342], ["N", "2e", 0.7423, 0.25, 0.4576], ["N", "2e", 0.7752, 0.25, 0.5813]], "relaxed_in": "r²SCAN", "starting_structure": "a measured one from the Crystallography Open Database"}, "values": {"bulk_modulus_GPa": 38.8, "shear_modulus_GPa": 12.4, "young_modulus_GPa": 33.7, "poisson_ratio": 0.36, "elastically_stable": true, "elastic_constants_GPa": {"C11": 75.9, "C12": 28.1, "C13": 22.2, "C22": 55.0, "C23": 29.2, "C33": 61.3, "C44": 7.0, "C55": 6.8, "C66": 18.7, "C15": -1.0, "C25": 0.4, "C35": -1.6, "C46": 0.8}, "density_g_per_cm3": 3.23, "hydrostatic_bulk_modulus_GPa": 38.6, "bulk_modulus_bounds_GPa": [38.6, 39.0], "shear_modulus_bounds_GPa": [10.9, 14.0], "universal_anisotropy_index": 1.5, "bulk_over_shear_modulus": 3.12, "young_moduli_along_x_y_z_GPa": [60.3, 36.3, 44.5], "linear_compressibilities_along_x_y_z_per_TPa": [6.9, 9.73, 9.25], "longitudinal_sound_speed_km_per_s": 4.14, "transverse_sound_speed_km_per_s": 1.96, "mean_sound_speed_km_per_s": 2.21, "debye_temperature_K": 259, "minimum_lattice_thermal_conductivity_W_per_m_K": 0.7}, "measured": ["Measured: bulk modulus 42 GPa.", "Measured: density 3.22 g/cm³."], "ground_state": {"method": "r²SCAN", "program": "dft", "energy_above_hull_meV_per_atom": 65, "magnetic_order": "none"}, "run_times": {"this_property": ["r²SCAN relaxation in a fixed cell for the elastic constants, 9 runs (14 atoms, 105 k-points): from 9 s (5 steps) to 18 s (7 steps) on 16 vCPUs (AMD EPYC), summing to 2.1 min."]}}